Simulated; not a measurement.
{"formula": "BaAl2Sb2O7", "space_group": "R32", "property": "point defect", "of": {"defect": "Si on Al's site"}, "method": {"name": "r²SCAN supercell at one k-point, searched from several starting structures in PBEsol, relaxed in VASP, given its energies by single points in our DFT code, corrected for its size, and set against HSE06's band edges", "program": "VASP 6.6.1 for the supercells' structures, with our DFT code for their energies, our DFT code for the band edges and the permittivity, and pydefect 0.10.1 for the correction", "known_error": "Twenty donors' levels were 0.15 eV from measured ones on average, but the seven deeper than 0.1 eV were 0.4 off and the worst 1.4; formation energies were 0.5 eV off for Schottky and Frenkel pairs, nearly all in halides, and a like calculation of neutral oxygen vacancies was 0.8 eV off. All those tests but the oxygen vacancies' had VASP's energies for the supercells, and not our DFT code's. The cells weren't relaxed again in our DFT code, which would usually change the energies only slightly."}, "notes": ["Charges from +1 to −1 were calculated, in a supercell of 48 atoms whose images lie 10.2 Å apart. There, at one mean-value k-point, away from Γ, VASP relaxed eleven defect structures with PBEsol, and then, with r²SCAN, the best at each charge that the defect held. A relaxation stops, often at its first step in the second functional, once it is predicted to gain under 4 meV more in the first or 8 meV in the second, and that gain is counted. One that runs out of steps may have up to 50 meV left. The size correction (after Kumagai and Oba) uses a static permittivity of 6.3 to 9.1 by axis.", "The remaining notes are on the crystal's structure and ground state.", "The gap in r²SCAN is typically 20 to 30% too narrow, by our tests."], "caution": "Some of these results are doubtful; see the notes after them.", "structure": {"cell": {"a": 5.461, "c": 24.014}, "sites": [["Ba", "3a", 0, 0, 0], ["Al", "6c", 0, 0, 0.4286], ["Sb", "6c", 0, 0, 0.2205], ["O", "3b", 0, 0, 0.5], ["O", "18f", -0.0001, 0.5899, 0.0691]], "relaxed_in": "r²SCAN", "starting_structure": "a calculated one from the Materials Project"}, "values": {"host_band_gap_eV": 4.44, "stable_charges": null, "transition_levels": [{"charges": "+1/0", "above_valence_band_eV": null, "below_conduction_band_eV": null}, {"charges": "0/-1", "above_valence_band_eV": null, "below_conduction_band_eV": null}], "formation_energy_with_fermi_level_at_valence_band_top_eV": {"+1": -2.08, "0": null, "-1": 5.54}, "formation_energy_with_fermi_level_in_mid_gap_eV": 0.14, "growth_for_these_energies": {"favours_the_defect": "most", "chemical_potentials_from_elements_at_0_K_eV": {"Si": -4.79, "Al": -4.7}, "in_equilibrium_with": ["elemental Sb", "solid BaAl₂O₄ from the Materials Project", "solid Ba₂Sb₂O₅ from the Materials Project", "solid BaAl₄Sb₂O₁₂ from the Materials Project", "solid Ba₂SiO₄ from the Materials Project"]}, "unpaired_electrons": {"+1": 0, "0": 1, "-1": 0}}, "ground_state": {"method": "r²SCAN", "program": "our DFT code", "energy_above_hull_meV_per_atom": 2, "magnetic_order": "none"}, "notes_on_the_results": {"notes": ["Aligned by the mean electrostatic potential, HSE06's valence-band top lies 0.46 eV below r²SCAN's, and its conduction-band bottom 0.22 eV above r²SCAN's, whose gap is 3.76 eV with the supercell's settings. These values leave out spin–orbit coupling, which hardly changes the ground state's gap. Unless it is said below, a deep level stays put while those edges move, so its depth changes by that edge's shift.", "The formation energies and levels are from single points in our DFT code with r²SCAN, at the same k-point, on the structures that VASP relaxed: the perfect cell's and the defect's at charges of +1, 0 and −1, and also as the trapped electron distorts it. The elements' energies are our DFT code's too, as the chemical potentials are. The structures, the spins, the orbitals that decide which states count and the relaxation that follows a capture are VASP's. So are r²SCAN's own gap and band edges above.", "The charges' crossing (+1/−1) lies 3.81 eV above the valence-band top.", "At a charge of +1, it has 4 O at 1.60 to 1.65 Å, where Al had 4 O at 1.72 to 1.77 Å. At a charge of −1, it has 4 O at 1.59 to 1.68 Å, where Al had 4 O at 1.72 to 1.77 Å. At a charge of 0 the defect has the localised electron. 45% of its orbital is on one Sb, with 25% in all on three O and 8% on another Sb nearby. The first Sb's 3 bonds to O, of 1.95 to 2.02 Å, lengthen by between 0.04 and 0.33 Å. The Sb moves 0.30 Å relative to those neighbours.", "These energies put the crystal 2 meV per atom above its competing phases of other formulas, which is within the functional's error, so it is taken as level with them, which narrows the chemical potentials' range or fixes them.", "The following capture's numbers are only for information, and aren't settled, since the energy of one of its two charges isn't. At a charge of 0 the defect can capture a hole from the valence-band top, which frees 3.27 eV. The atoms then move, by 5.5 amu^½ Å in mass-weighted distance, and give 1.21 eV to phonons, so the emission peaks at 2.05 eV. Of that relaxation, 0.33 eV is the correction for the cell's size, mostly for the ions' polarisation beyond it. The motion and its forces are only those within the cell. By the forces that set off that motion, the phonons' mean energy is 47 meV, and so the Huang–Rhys factor is 26. That makes the band 0.56 eV wide at half its height in the cold, and 0.66 eV at 300 K. The two states' parabolas cross 0.87 eV up, which is the classical barrier to capture without light. Any error in HSE06's gap passes into these energies.", "At a charge of 0 the electron is loosely trapped. In our tests such ones came out up to 1.1 eV deeper than in HSE06, so that charge's energy and levels aren't settled.", "These numbers aren't settled, and are only for information. The charges that came out stable are +1, 0 and −1. With the Fermi level at the valence-band top, the formation energy came out at 1.19 eV at a charge of 0. A localised carrier's energy is from an orbital of the distorted cell without it, and moves with its band edge from r²SCAN to HSE06. Counted from the valence-band top, the runs put the level (+1/0) at 3.27 eV and the level (0/−1) at 4.35 eV.", "O₂ is taken as no richer than at 1000 K and 1 bar, and all else is at 0 K. With the Fermi level less than 2.08 eV above the valence-band top its energy is below zero, so it would form until it had pushed the Fermi level back.", "Only the nearest neighbours are listed, so longer bonds may be left out. HSE06 often makes so wide a gap too narrow, by a few tenths of an eV or, in the widest, by over 2 eV, so levels may lie further from one edge or both than is given, and one just inside the true gap may be missed. The edges' error also passes into the formation energies of charged states, and of those with a shallow or localised carrier."]}, "run_times": {"this_property": ["Our DFT code, r²SCAN single point, 6 runs: from 8 s (12 atoms, 49 k-points) to 1.7 min (48 atoms, 1 k-point, spin-polarised) on 4 vCPUs, summing to 4.5 min.", "Our DFT code, HSE06 single point with band energies (12 atoms, 36 k-points, bands at 2 k-points): 34 s on 16 vCPUs (AMD EPYC).", "Our DFT code, r²SCAN single point with band energies, 2 runs (12 atoms, 108 k-points): 12 s (bands at 4 k-points) and 16 s (bands at 14 k-points) on 4 vCPUs.", "Our DFT code, r²SCAN DFPT Γ-point phonons, permittivity and Born charges with their ground state (12 atoms, 49 k-points, further k-points of its own for the field's response): 14 s on 16 vCPUs (AMD EPYC).", "pydefect, finite-size charge corrections, 15 runs: 2 to 4 s each on 4 vCPUs, summing to 37 s.", "Its runs, timed or not, include those on the perfect crystal, and any on an element, but not those behind its hull of competing phases."]}}